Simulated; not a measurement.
{"formula": "FeBr2", "space_group": "C2/m", "property": "the electronic and static permittivities, Born charges and optical vibrations at Γ", "method": {"name": "a repeat of the dielectric response, starting from the crystal as relaxed in r²SCAN+U+rVV10 (U = 2.5 eV on Fe)", "program": "VASP 6.6.1", "run_in": "PBEsol+U", "the_first_calculation_was_run_in": "PBEsol+U", "as_run": ["VASP calculated the response to a field by perturbation theory, and the vibrations at Γ from displacements in PBEsol+U, for the crystal as our DFT code relaxed it, in its magnetic order."], "by_quantity": ["birefringence: PBEsol+U, of the electrons alone, at long wavelengths, on the crystal relaxed again in that; in size", "electronic permittivity, static permittivity: PBEsol+U, on the crystal relaxed again in that", "refractive index: PBEsol+U, of the electrons alone, at long wavelengths, on the crystal relaxed again in that"], "the_first_calculation_in_general": "Perturbation theory gives the electronic permittivity and Born charges, without dispersion corrections. Where it can't take the ground state's functional, the crystal is relaxed in another. Harmonic vibrations give the ions' part. Against measurements, r²SCAN's electronic permittivity was typically 5% off (HSE06's 2%), at worst 31% high or 66% low, and the top frequency 3%. Across 120 crystals, r²SCAN's static permittivity was typically 4% off below 20, and 21% above. Our DFT code gives the electrons' response and force constants. A repeat uses VASP. Our own scripts take slopes where VASP gives only forces or Berry phases, impose symmetry and sum rules, find the modes, and apply Gonze and Lee's formulas.", "caveats": ["VASP's response to a field is on a fixed k-mesh, and unlike our DFT code's has no test of its own error."]}, "notes": ["VASP calculated the response to a field by perturbation theory, and the vibrations at Γ from displacements in PBEsol+U, for the crystal as our DFT code relaxed it, in its magnetic order.", "VASP's response to a field is on a fixed k-mesh, and unlike our DFT code's has no test of its own error."], "structure": {"cell": {"a": 6.597, "b": 3.729, "c": 6.22, "beta": 90.11}, "sites": [["Fe", "2a", 0, 0, 0], ["Br", "4i", 0.3339, 0, 0.7597]], "relaxed_in": "r²SCAN+U+rVV10 (U = 2.5 eV on Fe)", "starting_structure": "a measured one from the Crystallography Open Database"}, "values": {"electronic_permittivity": 4.13, "static_permittivity": 6.8, "refractive_index": 2.032, "birefringence": 0.297, "lowest_optical_vibration_at_Γ_in_cm⁻¹": 91, "highest_vibration_at_Γ_without_the_longitudinal_shift_in_cm⁻¹": 224, "highest_vibration_at_Γ_with_the_longitudinal_shift_in_cm⁻¹": 237}, "notes_on_the_results": {"notes": ["Electronic permittivity ε∞, with the ions held: 4.52 along b, and from 3.35 to 4.52 in the plane of a and c, with a mean of 4.13. Well below the gap and above the vibrations, the mean gives a refractive index of 2.032, and the birefringence is 0.297. Light that passes straight through the layers has indices of 2.126 and 2.127, which differ by 0.001.", "Born charges in e, as means over directions: Fe +2.03 (principal values +1.14, +2.37 and +2.57), Br −1.01 (principal values −1.29, −1.18 and −0.57).", "Static permittivity, with the ions free and the cell held: 8.77 along b, and from 3.74 to 7.94 in the plane of a and c, with a mean of 6.82. Of the 2.69 that the ions add to the mean, 1.42 comes from the vibration at 153 cm⁻¹ (kinetic energy 74% Fe and 26% Br) and 1.13 from that at 156 cm⁻¹ (74% Fe and 26% Br). The polar vibrations' mean frequency, weighted by what each adds and taken over inverse squares, is 156 cm⁻¹.", "Optical vibrations at Γ, without the longitudinal shift, in cm⁻¹: 91, 93, 151, 153*, 156*, 224*. Those marked * are infrared-active. The lowest one's kinetic energy is 100% Br, and the highest one's 74% Fe and 26% Br. With the field that a long polar wave brings, the highest frequency in any direction is 237 cm⁻¹."]}, "run_times": {"this_calculation": ["VASP, PBEsol+U DFPT permittivity and Born charges with their ground state (6 atoms, 240 k-points, spin-polarised): 33 min on 16 vCPUs (AMD EPYC).", "VASP, PBEsol+U forces in one displaced cell for Γ phonons, 6 runs (6 atoms, 98 k-points, spin-polarised): 1.9 to 5.2 min each on 16 vCPUs, summing to 18 min.", "Together these used 14 vCPU-hours."]}}